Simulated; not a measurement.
{"formula": "SrEuNiO2Br2", "space_group": "I4mm", "property": "magnetic ground state among collinear orders", "method": {"name": "r²SCAN+U (U = 2.4 eV on Ni)", "program": "dft", "known_error": "On oxides and halides with a U in our tests, it told rightly whether a magnet has a net moment or is an antiferromagnet in 158 of 184, missed measured ordered moments by 0.3 μB on average, and gave an order to 10 of 11 that really have none. Its competing phases and elements may have used any of our builds. Put on one zero, their energies agreed within 0.13 meV per atom in nine of ten, but about one magnetic run in fifty ended in another state."}, "notes": ["The moments are spins alone, and a site's is that within a sphere whose radius is about 0.4 of its atom's shortest bond.", "r²SCAN can make the volume of a compound of divalent Eu 5% too small.", "Going by its formulas, the lowest mixture of competing phases holds more trivalent Eu than the crystal does. r²SCAN binds that ion too weakly, and so puts the crystal too low against that mixture, by up to about 40 meV per atom.", "r²SCAN puts europium's filled 4f states too high, so the real gap may be much wider than r²SCAN's."], "caution": "Some of these results are doubtful; see the notes after them.", "structure": {"cell": {"a": 4.059, "c": 16.7}, "sites": [["Sr", "2a", 0, 0, 0], ["Eu", "2a", 0, 0, 0.1907], ["Ni", "2a", 0, 0, 0.597], ["O", "4b", 0, 0.5, 0.098], ["Br", "2a", 0, 0, 0.4222], ["Br", "2a", 0, 0, 0.7702]], "relaxed_in": "r²SCAN+U (U = 2.4 eV on Ni)", "starting_structure": "a calculated one from the Open Quantum Materials Database"}, "values": {"magnetic_order": "antiferromagnetic", "kind_of_order_is_decided_in_this_method": true, "net_moment_μB_per_formula_unit": 0.0, "site_moments_μB": {"Eu": [6.68, -6.68], "Ni": [1.55, -1.55]}, "list_of_orders": [{"order": "the ground state's order (spins opposed in all of the Ni–Ni pairs at 4.07 Å, all of the Eu–Eu pairs at 4.07 Å and all of the Eu–Ni pairs at 6.83 Å)", "energy_meV_per_magnetic_atom": -54}, {"order": "spins opposed in all of the Ni–Ni pairs at 4.07 Å, none of the Eu–Eu pairs at 4.07 Å and half of the Eu–Ni pairs at 6.83 Å", "energy_meV_per_magnetic_atom": -52}, {"order": "spins opposed in all of the Ni–Ni pairs at 4.07 Å, all of the Eu–Eu pairs at 4.07 Å and none of the Eu–Ni pairs at 6.83 Å", "energy_meV_per_magnetic_atom": -52}, {"order": "Eu opposed to Ni (spins opposed in none of the Ni–Ni pairs at 4.07 Å, none of the Eu–Eu pairs at 4.07 Å and all of the Eu–Ni pairs at 6.83 Å)", "energy_meV_per_magnetic_atom": -21}, {"order": "parallel spins", "energy_meV_per_magnetic_atom": 0}]}, "ground_state": {"method": "r²SCAN+U", "program": "dft", "energy_above_hull_meV_per_atom": 133}, "notes_on_the_results": {"notes": ["By their coarse meshes of k-points, the list's energies can be several meV off.", "The lowest calculated mixture of competing phases rests on the fitted energy of Ni, with which that metal's compounds are usually off by 0.1 eV for each of its atoms, and seldom by over 0.3. Alloys and other metal-rich compounds of Ni are left out in r²SCAN+U, and one of them might lower the mixture.", "Ni spins are opposed in all of the Ni–Ni pairs at 4.06 Å and in none at 5.74 Å. Eu spins are opposed in all of the Eu–Eu pairs at 4.06 Å and in none at 5.74 Å. The pairs of Ni spins that O bridges at over 140° are Ni–O–Ni at 4.06 Å (179°), all opposed.", "This is the lowest state found from 14 collinear starts. The list's distances and energies, per Eu or Ni atom, are from rougher runs with fewer k-points, on the structure relaxed from parallel spins. With the two compared states relaxed and with the full k-points, this state lies 55 meV per Eu or Ni atom below parallel spins. The list leaves out further states, from −37 up.", "The electrons with a U may settle in several states, and this is the lowest that a search found in this cell."]}}